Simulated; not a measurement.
{"formula": "Sr2OI2", "space_group": "Ibam", "property": "lattice thermal conductivity", "of": {"temperature_K": 300}, "method": {"name": "the phonons' Boltzmann equation with three-phonon, four-phonon and isotope scattering, and wave-like tunnelling between branches, on forces from r²SCAN+rVV10", "program": "The DFT code, phono3py 4.13 and FourPhonon 1.3, with our own scripts for the force constants", "known_error": "In our test of r²SCAN near 300 K on 7 crystals with such strongly damped phonons, it was typically a factor of 1.4 from the measured value, and mostly too low."}, "notes": ["The conductivity is a mean over directions, for the perfect lattice as it is at 0 K, whether or not that survives to this temperature.", "The force constants were fitted to the forces in 128 randomly displaced supercells, with Born charges found by perturbation theory with r²SCAN.", "The strongest bonds set the cubic forces' share, which says little of a loosely held atom.", "The carriers' medians are weighted by the heat that each mode carries, and that of the free path needn't be the product of the other two. These medians follow whichever modes still carry the heat, so more scattering can raise them.", "The carriers' speed along a direction is only its part that way, and the figures that name no direction are of the mean.", "Branches are counted from the lowest at each wavevector.", "The phonons' mesh has 990 wavevectors, and a listed mode's share of the heat is that of all its equivalent wavevectors together. The modes nearest Γ also stand for the longer waves that the mesh misses, so their shares, and those of the lowest frequencies, depend on the mesh.", "Tunnelling between branches is in the conductivity, and is left out of the shares of the heat and of the medians.", "Wavevectors q are in the reciprocal axes of the conventional cell. After ≡ comes the shortest equivalent one.", "The values leave out spin–orbit coupling.", "The remaining notes are on the crystal's structure and ground state.", "The gap in r²SCAN+rVV10 is typically 20 to 30% too narrow, by our tests.", "With spin–orbit coupling a gap in r²SCAN+rVV10 is usually too narrow, so it needn't be nearer the real one than the gap without."], "caution": "Some of these results are doubtful; see the notes after them.", "values": {"conductivity_W_per_m_K": 0.97, "conductivity_by_axis_W_per_m_K": {"a": 0.59, "b": 0.7, "c": 1.6}, "isotopically_pure_conductivity_W_per_m_K": 0.97, "conductivity_in_100_nm_grains_W_per_m_K": 0.87, "conductivity_by_axis_within_one_100_nm_grain_W_per_m_K": {"a": 0.51, "b": 0.62, "c": 1.5}, "frequency_below_which_heat_is_carried_in_100_nm_grains_cm-1": {"50%": 55, "90%": 188}, "percent_of_heat_by_the_lowest_three_branches_in_100_nm_grains": 44, "lattice_thermal_diffusivity_mm2_per_s": 0.78, "isochoric_heat_capacity_MJ_per_m3_K": 1.25, "heat_carriers": {"median_free_path_nm": 3.5, "median_speed_km_per_s": 1.6, "median_lifetime_ps": 2.7, "percent_of_heat_capacity_that_carries_half_the_heat": 5.0}, "heat_carriers_along_the_best_direction": {"median_speed_km_per_s": 1.6, "median_lifetime_ps": 2.0, "percent_of_heat_capacity_that_carries_half_the_heat": 3.9}, "heat_carriers_along_the_worst_direction": {"median_speed_km_per_s": 1.1, "median_lifetime_ps": 5.1, "percent_of_heat_capacity_that_carries_half_the_heat": 0.86}, "frequency_below_which_heat_is_carried_cm-1": {"50%": 42, "90%": 178}, "percent_of_heat_by_frequency_cm-1": {"0 to 50": 53, "50 to 100": 20, "100 to 150": 14, "150 to 200": 4, "200 to 250": 0, "250 to 300": 0, "300 to 350": 0, "350 to 400": 5, "over 400": 3}, "percent_of_heat_by_branch": {"1": 16, "2": 16, "3": 18, "4": 2, "5": 2, "6": 2, "7 to 30": 44}, "modes_that_carry_the_most_heat": [{"branch": 3, "at": "q = (0, 1/5, 1/11)", "equivalent_wavevectors": 4, "frequency_cm-1": 22, "speed_km_per_s": 3.1, "lifetime_ps": 23, "percent_of_heat": 2.3}, {"branch": 3, "at": "q = (1/9, 1/5, 1/11)", "equivalent_wavevectors": 8, "frequency_cm-1": 27, "speed_km_per_s": 3.1, "lifetime_ps": 11, "percent_of_heat": 1.9}, {"branch": 3, "at": "q = (0, 0, 1/11)", "equivalent_wavevectors": 2, "frequency_cm-1": 18, "speed_km_per_s": 3.7, "lifetime_ps": 24, "percent_of_heat": 1.9}, {"branch": 3, "at": "q = (1/9, 0, 1/11)", "equivalent_wavevectors": 4, "frequency_cm-1": 23, "speed_km_per_s": 3.4, "lifetime_ps": 12, "percent_of_heat": 1.4}, {"branch": 3, "at": "q = (0, 1/5, 0)", "equivalent_wavevectors": 2, "frequency_cm-1": 17, "speed_km_per_s": 3.3, "lifetime_ps": 15, "percent_of_heat": 1.1}, {"branch": 3, "at": "q = (1/9, 1/5, 0)", "equivalent_wavevectors": 4, "frequency_cm-1": 21, "speed_km_per_s": 3.0, "lifetime_ps": 10, "percent_of_heat": 1.0}, {"branch": 1, "at": "q = (0, 1/5, 0)", "equivalent_wavevectors": 2, "frequency_cm-1": 7, "speed_km_per_s": 1.3, "lifetime_ps": 94, "percent_of_heat": 1.0}, {"branch": 3, "at": "q = (1/9, 0, 0)", "equivalent_wavevectors": 2, "frequency_cm-1": 13, "speed_km_per_s": 2.5, "lifetime_ps": 24, "percent_of_heat": 1.0}], "heat_capacity_weighted_anharmonic_linewidth_percent_of_frequency": 4.2, "cubic_forces_at_classical_thermal_displacements_percent_of_harmonic": 20, "four_phonon_percent_of_heat_carrying_phonons_scattering": 12, "tunnelling_percent_of_conductivity": 17}, "structure": {"cell": {"a": 7.379, "b": 13.063, "c": 6.485}, "sites": [["Sr", "8j", 0.1719, 0.0902, 0], ["O", "4a", 0, 0, 0.25], ["I", "8j", 0.1513, 0.3493, 0]], "relaxed_in": "r²SCAN+rVV10", "starting_structure": "a measured one from the Crystallography Open Database"}, "ground_state": {"method": "r²SCAN+rVV10", "program": "dft", "energy_above_hull_meV_per_atom": 0, "magnetic_order": "none"}, "notes_on_the_results": {"notes": ["The conductivity would be 12% higher without four-phonon scattering, and 1% lower in the relaxation-time approximation.", "Our own correction for the longest sound waves, which phono3py's mesh samples poorly, gives 6% of the conductivity.", "The grains' walls are taken to scatter every phonon. The conductivity in grains includes 0.16 W/(m K) of tunnelling, which was calculated again with the walls' scattering added to the modes' widths. The values by axis within one grain include tunnelling.", "Tunnelling isn't calculated again for the mean values without four-phonon scattering and with one isotope of each element, but is held at 0.16 W/(m K).", "By the fitted force constants, the lowest optical mode at Γ is 50 cm⁻¹, with 72% of its kinetic energy on I and 26% on Sr; and the lowest mode of the waves that double the cell, at the zone-boundary point q = (0, 0, 1) ≡ (0, 1, 0), is 17 cm⁻¹, moving the atoms mostly along a, with 60% of its kinetic energy on Sr and 36% on I. Under 40 cm⁻¹ the fit can be off by tens of cm⁻¹, and can hide a weak instability. A mode can be low because its atoms are heavy, so these shares needn't show which atom is held most loosely.", "At 300 K its phonons are strongly damped. Heat then also shifts their frequencies, which is left out, and can change the value by a third or more.", "A separate calculation of its harmonic spectrum, by frozen waves, found no imaginary mode at its own wavevectors."]}, "run_times": {"this_property": ["Drawing of randomly displaced supercells: 1 s on 4 vCPUs (Intel Xeon).", "r²SCAN+rVV10 single point, 46 runs: from 9 s (40 atoms, 4 k-points) to 22 s (50 atoms, 9 k-points) on 16 vCPUs, summing to 10 min.", "r²SCAN+rVV10 single point, 86 runs: from 11 s (40 atoms, 2 k-points) to 32 s (50 atoms, 2 k-points) on 4 vCPUs (AMD EPYC), summing to 31 min.", "r²SCAN DFPT permittivity and Born charges with their ground state (10 atoms, 32 k-points, further k-points of its own for the field's response): 10 s on 16 vCPUs (AMD EPYC).", "phono3py and FourPhonon, phonon Boltzmann transport with three-phonon scattering and randomly sampled four-phonon processes, after a fit of force constants to given forces (10 atoms, 990 three-phonon q-points): 4.4 min on 16 vCPUs (AMD EPYC).", "Together these used 6.0 vCPU-hours."]}}